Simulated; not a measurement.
{"formula": "Mg2ZnNiO4", "space_group": "P2/m", "property": "electric field gradients and quadrupole couplings", "method": {"name": "r²SCAN+U (U = 2.4 eV on Ni)", "program": "our DFT code", "known_error": "In our tests on 74 crystals, none a known magnet or with a U, 83 quadrupole couplings lay typically 10% from the measured ones, but small ones can be far off, and in four salts with nearly degenerate d orbitals Fe's Mössbauer splittings were mostly 1.6 to 3 times too large."}, "notes": ["The gradients are for atoms at rest. Vzz is the tensor's principal value of largest size. A coupling is the size of eQVzz/h, for the isotope's tabulated quadrupole moment Q (Stone, IAEA, INDC(NDS)-0833, 2021). A site's number counts its element's sites in the structure's order.", "The gradient at Ni is less sure than the known error says. In our repeats of gradients over 0.3 × 10²¹ V/m² that passed our other checks, our DFT code's and VASP's sizes differed by over a quarter at 17 of 48 sites of Ni and 12 of 44 of Ir, against 4% of all others.", "The gradients are those of the magnetic state, whose order, uneven filling of the orbitals or slight distortion can give a site a gradient or an asymmetry that the structure's symmetry forbids. Where it makes a site's atoms differ, the largest is given. An NQR line leaves out the hyperfine field of that order, which would split it.", "The remaining notes are on the crystal's structure and ground state.", "In our tests on oxides of divalent Mn or Ni, the gap in r²SCAN with a U was mostly too narrow, by up to 1.8 eV.", "r²SCAN+U can choose the wrong magnetic order, or give one to a crystal that really has none."], "structure": {"cell": {"a": 5.14, "b": 2.988, "c": 5.175, "beta": 109.62}, "sites": [["Mg", "1a", 0, 0, 0], ["Mg", "1f", 0, 0.5, 0.5], ["Zn", "1e", 0.5, 0.5, 0], ["Ni", "1g", 0.5, 0, 0.5], ["O", "2m", 0.2444, 0, 0.7465], ["O", "2n", 0.2458, 0.5, 0.2504]], "relaxed_in": "r²SCAN+U (U = 2.4 eV on Ni)", "starting_structure": "a calculated one from the Alexandria database"}, "values": {"sites": {"Mg1": {"Vzz_1e21_V_per_m2": 0.192, "asymmetry": 0.37, "isotope": "25Mg", "quadrupole_coupling_size_MHz": 0.922, "highest_NQR_line_MHz": 0.27}, "Mg2": {"Vzz_1e21_V_per_m2": 0.172, "asymmetry": 0.36, "isotope": "25Mg", "quadrupole_coupling_size_MHz": 0.826, "highest_NQR_line_MHz": 0.242}, "Zn": {"Vzz_1e21_V_per_m2": -0.21, "asymmetry": 0.45, "Vzz_axis": "at 49° to its shortest bond (to O)", "isotope": "67Zn", "quadrupole_coupling_size_MHz": 0.606, "highest_NQR_line_MHz": 0.175}, "Ni": {"Vzz_1e21_V_per_m2": 0.072, "asymmetry": 0.57, "isotope": "61Ni", "quadrupole_coupling_size_MHz": 0.284, "highest_NQR_line_MHz": 0.149}, "O1": {"Vzz_1e21_V_per_m2": 0.7, "asymmetry": 0.19, "isotope": "17O", "quadrupole_coupling_size_MHz": 0.434, "highest_NQR_line_MHz": 0.129}, "O2": {"Vzz_1e21_V_per_m2": -0.7, "asymmetry": 0.16, "isotope": "17O", "quadrupole_coupling_size_MHz": 0.432, "highest_NQR_line_MHz": 0.129}}}, "ground_state": {"method": "r²SCAN+U", "program": "our DFT code", "energy_above_hull_meV_per_atom": 35, "magnetic_order": "antiferromagnetic"}, "run_times": {"this_property": ["Our DFT code, r²SCAN+U single point with electric field gradients (16 atoms, 270 k-points, spin-polarised): 25 s on 16 vCPUs (AMD EPYC)."]}}